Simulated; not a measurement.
{"formula": "Cs3MnCl7", "space_group": "P4/mbm", "property": "magnetic ordering temperature, exchange couplings and magnons", "method": {"name": "r²SCAN+U+rVV10 (U = 1.7 eV on Mn) fit to collinear orders' energies, with a classical Monte Carlo", "program": "The DFT code and UppASD 6.0.2", "known_error": "On oxides and fluorides with a U it was mostly too low, and came within a quarter of the measured ordering temperature for 7 of 9 in our first test but only 1 of 11 in a second, where it gave 0.1 to 2 times the measured one, and it was far too high for a ferromagnetic iodide."}, "notes": ["These values belong to the calculated collinear order, which may well not be the real one, and another order would have others.", "The couplings are from the energies of collinear orders, with the relaxed crystal held. 9 runs were made, in cells of up to 44 atoms. The k-meshes have 16 to 36 points.", "The Curie–Weiss temperature is much rougher than an ordering temperature, and can have the wrong sign where couplings compete.", "A coupling's neighbours are the number of such pairs that an atom of its first site has, on average.", "With the same couplings, quantum spins S would have mean-field and Curie–Weiss temperatures (S + 1)/S times as large as these classical ones.", "With a U the couplings and magnons may still be too strong. Classical spins order too low, which can hide that in the temperature.", "The remaining notes are on the crystal's structure and ground state.", "In our tests on five chlorides and bromides, the gap in r²SCAN with a U was up to 1.5 eV too narrow.", "r²SCAN+U+rVV10 can choose the wrong magnetic order, or give one to a crystal that really has none."], "caution": "Some of these results are doubtful; see the notes after them.", "structure": {"cell": {"a": 9.756, "c": 7.131}, "sites": [["Cs", "2a", 0, 0, 0], ["Cs", "4h", 0.1792, 0.6792, 0.5], ["Mn", "2d", 0, 0.5, 0], ["Cl", "2b", 0, 0, 0.5], ["Cl", "4g", 0.1655, 0.6655, 0], ["Cl", "8k", 0.3829, 0.8829, 0.2272]], "relaxed_in": "r²SCAN+U+rVV10 (U = 1.7 eV on Mn)", "starting_structure": "a calculated one from the Alexandria database"}, "values": {"curie_temperature_K": 14, "mean_field_temperature_K": 33, "curie_weiss_temperature_K": 33, "model_keeps_the_order": true, "magnon_bandwidth_meV": 11, "mean_spins_with_what_they_induce_μB": {"Mn": 3.0}, "chief_couplings": [{"pair": "Mn–Mn", "distance_Å": 6.9, "neighbours": 4, "J_meV": 2.14}]}, "ground_state": {"method": "r²SCAN+U+rVV10", "program": "dft", "energy_above_hull_meV_per_atom": 30, "magnetic_order": "ferromagnetic", "kind_of_order_is_decided_in_this_method": false}, "notes_on_the_results": {"notes": ["They are fitted to E = −Σ J e·e over pairs of unit vectors, so a positive J favours parallel spins. There are 2 couplings, out to 7.1 Å, which take in those of longer bonds. Of the couplings, 1 is too small to tell from none, and taken as none. The fit misses the energies by 0.29 meV per spin, where those energies span 9.0 meV per spin. So large a misfit could hide weak couplings that matter, so the results are rough.", "All of one atom's couplings add up to: Mn +8.56 meV.", "In the model this order is stable against every small turn, so no spiral, canting or other order lies lower.", "In one direction its order has next to no stiffness, since its layers or chains are hardly coupled or since couplings cancel, and a lone layer or chain of such spins never quite orders. So the Monte Carlo's figure is only an estimate: the temperature at which the order spreads across the finite sample that was simulated, or across one of its layers. Whether and where the real crystal orders would depend on its anisotropy and on quantum fluctuations, which are left out.", "The magnons are from linear spin-wave theory without anisotropy, and some spins twist almost freely, at least in one direction, so no stiffness is given for the long waves.", "The remaining notes are on the crystal's structure and ground state.", "The magnetic order is undecided, since the lowest states are too close to rank with confidence.", "The gap depends on the order: in r²SCAN+U+rVV10 and on the same k-points, another state, with opposed spins and no net moment, has a gap that is 0.08 eV wider."]}, "run_times": {"this_property": ["r²SCAN+U+rVV10 single point, 9 runs (spin-polarised): from 13 s to 50 s (both of those: 44 atoms, 18 k-points) on 16 vCPUs, summing to 4.2 min.", "UppASD, classical Heisenberg Monte Carlo temperature scan with the model's ground state and spin waves (2 spins and 4 couplings per cell, supercells of some thousands of spins): 27 s on 16 vCPUs (AMD EPYC).", "Together these used 75 vCPU-minutes."]}}